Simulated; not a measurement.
{"formula": "Na2Ce2USe6", "space_group": "C2/m", "property": "band gap", "method": {"name": "HSE06, without phonons or spin–orbit coupling", "program": "dft", "known_error": "We have no test on such magnets, and in our tests on four magnetic dioxides of actinides HSE06 missed the measured gap by 0.3 eV on average."}, "notes": ["The least direct gap is taken within one spin.", "Spin–orbit coupling, which is left out, splits a partly filled f shell, and may change this gap markedly.", "Coordinates of k are in the reciprocal axes of the conventional cell.", "The remaining notes are on the crystal's structure and ground state.", "r²SCAN leaves the 4f electron of trivalent Ce at the Fermi level, which can make an insulator a metal. A partly filled 4f shell has several states in r²SCAN, and a calculation can end in one that is up to 0.1 eV per atom above the lowest.", "A partly filled 5f shell has several states in r²SCAN, and a calculation can end in one that is up to 0.1 eV per atom above the lowest, with another gap and another ranking of the magnetic orders.", "The ground state's moments on uranium are the spins alone, without the orbital moments that spin–orbit coupling brings. The real moments on uranium, and their order, may be quite different, or they may vanish.", "r²SCAN puts the filled 5f levels of uranium too high and the empty ones too low, so the real gap may be much wider than r²SCAN's.", "r²SCAN+rVV10 can choose the wrong magnetic order, or give one to a crystal that really has none."], "caution": "The crystal's structure or ground state is in some doubt; see the notes after the results.", "structure": {"cell": {"a": 7.438, "b": 12.79, "c": 7.185, "beta": 110.12}, "sites": [["Na", "4g", 0, 0.17, 0], ["Ce", "4h", 0, 0.3345, 0.5], ["U", "2c", 0, 0, 0.5], ["Se", "4i", 0.2379, 0, 0.2658], ["Se", "8j", 0.2376, 0.1626, 0.7344]], "relaxed_in": "r²SCAN+rVV10", "starting_structure": "a calculated one from the Alexandria database"}, "values": {"band_gap_eV": 2.42, "gap_type": "indirect", "valence_top_at": "Γ", "conduction_bottom_at": "zone-boundary point k = (0, 1, 0.5)", "least_direct_gap_eV": 2.57, "least_direct_gap_at": "zone-boundary point k = (0.5, 0.5, −0.5)", "band_gap_with_spin_orbit_eV": null}, "ground_state": {"method": "r²SCAN+rVV10", "program": "dft", "energy_above_hull_meV_per_atom": 48, "band_gap_eV": 0.25, "band_gap_with_spin_orbit_eV": 0.25, "magnetic_order": "ferrimagnetic", "kind_of_order_is_decided_in_this_method": false}, "notes_on_the_results": {"notes": ["Both edges belong to the majority spin.", "HSE06 with spin–orbit coupling isn't set up here for magnets. The change that the coupling makes in r²SCAN+rVV10 would leave a gap of 2.43 eV, but what it does to this partly filled shell there needn't hold in HSE06.", "The remaining notes are on the crystal's structure and ground state.", "The magnetic order is undecided, since the lowest states are too close to rank with confidence.", "A distortion to a lower symmetry strains the crystal by up to 0.2%, which is averaged out in the structure that is given."]}, "run_times": {"this_property": ["HSE06 single point with band energies, with its SCF unconverged, 2 runs (11 atoms, 3×3×3 k-mesh, bands at 9 k-points, spin-polarised): 2.3 to 4.3 min each on 16 vCPUs (Intel Xeon).", "PBEsol+U single point, with its SCF unconverged (11 atoms, 8 k-points, spin-polarised): 5.4 min on 4 vCPUs (Intel Xeon).", "PBEsol+U single point, 2 runs (11 atoms, 8 k-points, spin-polarised): 34 s to 6.8 min each on 4 vCPUs (Intel Xeon).", "PBEsol+U search for the lowest filling of the orbitals (11 atoms, 8 k-points, spin-polarised, light settings): 5.0 min on 4 vCPUs (Intel Xeon).", "HSE06 single point with band energies (11 atoms, 3×3×3 k-mesh, bands at 9 k-points, spin-polarised): 51 min on 16 vCPUs (Intel Xeon).", "Together these used 17 vCPU-hours."]}}